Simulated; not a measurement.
{"formula": "Sc2HfZrP4", "space_group": "P2/m", "property": "orbital make-up of the electronic states", "method": {"name": "r²SCAN, with Löwdin's projections of the states", "program": "our DFT code", "known_error": "In our tests on 61 crystals, our DFT code and VASP agreed within 0.05 eV on a centre and 1 point on a share nine times in ten, but another choice of orbitals often changes a share by 10 to 60% of itself, and typically moves a centre by 0.1 eV, or by 0.3 for an early metal's d and 0.7 for a metal's p."}, "notes": ["Our DFT code projects the states on free atoms' orbitals, made orthogonal by Löwdin's method, and our own script averages over energy, so counts and shares are approximate.", "A shell's centre is the mean energy of the middle 80% of its filled states, over all its element's atoms, and its marks are the means around their 10% and 90% points. Its count includes its share of the bonds, so a formally empty shell has one too.", "Energies are from the Fermi level, and states are counted down to −17 eV. A shell may have gaps between its marks, so its centre is a mean and needn't be a level. Weight in a distant band can pull a mark far out, and the centre too.", "Densities of states are of both spins, and are converged to about 5%, except beside narrow peaks and in dips. Those at the Fermi level are averaged over about 0.1 eV, so beside a steep edge they take in its tail.", "The rest of the states lies in shells that aren't named, such as most elements' outer s, or in no orbital, as between the atoms. Most metals' empty p shells aren't projected on, so their neighbours' counts and shares take in part of that weight.", "The d shell of Sc is wide enough to take in part of the neighbours' states, so its weight in the filled states and at the Fermi level can be too high.", "These states are calculated without spin–orbit coupling, which would split Hf 5d."], "structure": {"cell": {"a": 6.457, "b": 3.727, "c": 6.485, "beta": 109.37}, "sites": [["Sc", "1a", 0, 0, 0], ["Sc", "1e", 0.5, 0.5, 0], ["Hf", "1f", 0, 0.5, 0.5], ["Zr", "1g", 0.5, 0, 0.5], ["P", "2m", 0.2474, 0, 0.7485], ["P", "2n", 0.2479, 0.5, 0.25]], "relaxed_in": "r²SCAN", "starting_structure": "a calculated one from the Alexandria database"}, "values": {"filled_shells": {"Sc 3d": {"electrons_per_atom": 1.9, "centre_eV": -3.27, "lower_mark_eV": null, "upper_mark_eV": -0.8}, "Hf 5d": {"electrons_per_atom": 3.0, "centre_eV": null, "lower_mark_eV": null, "upper_mark_eV": -1.0}, "Zr 4d": {"electrons_per_atom": 3.0, "centre_eV": null, "lower_mark_eV": null, "upper_mark_eV": -0.7}, "P 3p": {"electrons_per_atom": 3.9, "centre_eV": -3.76, "lower_mark_eV": -5.4, "upper_mark_eV": -2.2}}, "states_at_the_fermi_level_per_eV_per_atom": 0.37, "mean_states_per_eV_per_atom_in_ranges_from_the_fermi_level": {"−1.5 to 0 eV": 0.18, "−0.3 to 0 eV": 0.32, "0 to 0.3 eV": 0.36, "0 to 1.5 eV": 0.54}, "shares_at_the_fermi_level_percent": {"Sc 3d": 28, "Zr 4d": 28, "Hf 5d": 21, "P 3p": 15, "the rest": 7}, "states_at_the_fermi_level_per_eV_per_atom_of_its_element": {"Sc 3d": 0.41, "Hf 5d": 0.62, "Zr 4d": 0.82, "P 3p": 0.11}}, "ground_state": {"method": "r²SCAN", "program": "our DFT code", "energy_above_hull_meV_per_atom": 11, "magnetic_order": "none"}, "notes_on_the_results": {"notes": ["Part of Hf 5d lies far down, among the s bands, which pull its lower mark down to −9.7 eV, and can pull its centre too, which comes out at −4.02 eV, so neither is given as a value.", "Part of Zr 4d lies far down, among the s bands, which pull its lower mark down to −8.7 eV, and can pull its centre too, which comes out at −3.64 eV, so neither is given as a value.", "Part of Sc 3d lies far down, among the s bands, which pull its lower mark down to −8.2 eV, so that isn't given as a value.", "Within 1.5 eV of the Fermi level the density of states, per eV and atom and averaged over about 0.1 eV, is highest (0.89) at the upper end of that range. Within 1.5 eV of the Fermi level it is lowest (0.10) at −1.35 eV."]}, "run_times": {"this_property": ["Our DFT code, r²SCAN single point with density of states (8 atoms, 360 k-points, 2,178-point k-mesh for the density of states): 28 s on 16 vCPUs (AMD EPYC)."]}}